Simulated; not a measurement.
{"formula": "PdSBrCl", "space_group": "P-1", "property": "electric field gradients and quadrupole couplings", "method": {"name": "r²SCAN+rVV10", "program": "dft", "known_error": "In our tests on 74 crystals, 83 quadrupole couplings of various elements lay typically 10% from the measured ones, and within 25% four times in five, though small ones can be far off."}, "notes": ["The gradients are for atoms at rest. Vzz is the tensor's principal value of largest size. A coupling is the size of eQVzz/h, for the isotope's tabulated quadrupole moment Q (Stone, IAEA, INDC(NDS)-0833, 2021).", "The remaining notes are on the crystal's structure and ground state.", "In our tests on compounds of Rh, Ir, Pd, Pt or Au with oxygen or a halogen, the gap in r²SCAN+rVV10 was typically 30 to 50% narrower than HSE06's, which may itself be too wide."], "structure": {"cell": {"a": 4.02, "b": 6.502, "c": 7.931, "alpha": 69.07, "beta": 78.87, "gamma": 78.23}, "sites": [["Pd", "2i", 0.2545, 0.2556, 0.0001], ["S", "2i", 0.1284, 0.4849, 0.1701], ["Br", "2i", 0.1708, 0.7034, 0.5742], ["Cl", "2i", 0.3878, 0.0368, 0.802]], "relaxed_in": "r²SCAN+rVV10", "starting_structure": "a calculated one, made by putting other elements into a structure from the Materials Project or the Crystallography Open Database and relaxing it with the learned potential PET-OMat"}, "values": {"sites": {"Pd": {"Vzz_1e21_V_per_m2": null}, "S": {"Vzz_1e21_V_per_m2": 20.5, "asymmetry": 0.2, "isotope": "33S", "quadrupole_coupling_size_MHz": 34.4, "highest_NQR_line_MHz": 17.3}, "Br": {"Vzz_1e21_V_per_m2": 83.0, "asymmetry": 0.02, "isotope": "79Br", "quadrupole_coupling_size_MHz": 619, "highest_NQR_line_MHz": 310}, "Cl": {"Vzz_1e21_V_per_m2": -11.4, "asymmetry": 0.43, "Vzz_axis": "at 88° to its shortest bond (to Pd)", "isotope": "35Cl", "quadrupole_coupling_size_MHz": 22.6, "highest_NQR_line_MHz": 11.6}}}, "ground_state": {"method": "r²SCAN+rVV10", "program": "dft", "energy_above_hull_meV_per_atom": 18, "magnetic_order": "none"}, "notes_on_the_results": {"notes": ["In 10²¹ V/m², Vzz comes out as −8.53 (asymmetry 0.39) at Pd. That isn't given as a value, since it's what is left of large parts that cancel, on which our codes have disagreed.", "By Löwdin's projections, Cl's p orbital along the axis of Vzz holds 1.94 electrons, and the two across it 1.75 each on average. These counts move charge from anions to cations, so they compare only between sites with like neighbours, and to about 0.03 electron. In our tests an imbalance of under 0.2 electron followed the gradient poorly."]}, "run_times": {"this_property": ["r²SCAN+rVV10 single point with electric field gradients (8 atoms, 216 k-points): 7 s on 16 vCPUs (Intel Xeon).", "r²SCAN+rVV10 single point (8 atoms, 216 k-points): 14 s on 16 vCPUs (Intel Xeon).", "Together these used 5.6 vCPU-minutes."]}}